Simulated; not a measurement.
{"formula": "Ti3PSe3", "space_group": "I4_132", "property": "orbital make-up of the electronic states", "method": {"name": "r²SCAN, with Löwdin's projections of the states", "program": "our DFT code", "known_error": "In our tests on 61 crystals, our DFT code and VASP agreed within 0.05 eV on a centre and 1 point on a share nine times in ten, but another choice of orbitals often changes a share by 10 to 60% of itself, and typically moves a centre by 0.1 eV, or by 0.3 for an early metal's d and 0.7 for a metal's p."}, "notes": ["Our DFT code projects the states on free atoms' orbitals, made orthogonal by Löwdin's method, and our own script averages over energy, so counts and shares are approximate.", "A shell's centre is the mean energy of the middle 80% of its filled states, over all its element's atoms, and its marks are the means around their 10% and 90% points. Its count includes its share of the bonds, so a formally empty shell has one too.", "Energies are from the Fermi level, and states are counted down to −17 eV. A shell may have gaps between its marks, so its centre is a mean and needn't be a level. Weight in a distant band can pull a mark far out, and the centre too.", "Densities of states are of both spins, and are converged to about 5%, except beside narrow peaks and in dips. Those at the Fermi level are averaged over about 0.1 eV, so beside a steep edge they take in its tail.", "The rest of the states lies in shells that aren't named, such as most elements' outer s, or in no orbital, as between the atoms. Most metals' empty p shells aren't projected on, so their neighbours' counts and shares take in part of that weight.", "These states are calculated without spin–orbit coupling, which would split Se 4p."], "values": {"filled_shells": {"Ti 3d": {"electrons_per_atom": 2.9, "centre_eV": -2.89, "lower_mark_eV": -7.0, "upper_mark_eV": -0.5}, "P 3p": {"electrons_per_atom": 3.9, "centre_eV": -4.46, "lower_mark_eV": -5.9, "upper_mark_eV": -2.9}, "Se 4p": {"electrons_per_atom": 4.6, "centre_eV": -3.59, "lower_mark_eV": -5.5, "upper_mark_eV": -1.7}}, "states_at_the_fermi_level_per_eV_per_atom": 0.27, "mean_states_per_eV_per_atom_in_ranges_from_the_fermi_level": {"−1.5 to 0 eV": 0.33, "−0.3 to 0 eV": 0.33, "0 to 0.3 eV": 0.6, "0 to 1.5 eV": 1.21}, "shares_at_the_fermi_level_percent": {"Ti 3d": 79, "Se 4p": 16, "P 3p": 1, "the rest": 4}, "states_at_the_fermi_level_per_eV_per_atom_of_its_element": {"Ti 3d": 0.49, "P 3p": 0.015, "Se 4p": 0.1}}, "structure": {"cell": {"a": 10.186}, "sites": [["Ti", "24g", 0.125, 0.1128, 0.3628], ["P", "8a", 0.125, 0.125, 0.125], ["Se", "24h", 0.125, 0.3766, 0.8734]], "relaxed_in": "r²SCAN", "starting_structure": "a calculated one from the Alexandria database"}, "ground_state": {"method": "r²SCAN", "program": "our DFT code", "energy_above_hull_meV_per_atom": 19, "magnetic_order": "none"}, "notes_on_the_results": {"notes": ["Within 1.5 eV of the Fermi level the density of states, per eV and atom and averaged over about 0.1 eV, is highest (2.09) at +0.95 eV. Within 1.5 eV of the Fermi level it is lowest (0.15) at −1.20 eV."]}, "run_times": {"this_property": ["Our DFT code, r²SCAN single point with density of states (28 atoms, 5×5×5 k-mesh, 9×9×9 k-mesh for the density of states): 3.0 min on 16 vCPUs (Intel Xeon)."]}}